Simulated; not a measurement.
{"formula": "C6H4N2O5", "space_group": "P2_12_12_1", "property": "spin–orbit splittings at the band edges", "method": {"name": "r²SCAN with spin–orbit coupling", "program": "dft", "known_error": "In our tests on 11 semiconductors with no atom heavier than tellurium, r²SCAN's split-off energies were typically 5% under the measured ones (in Carrier and Wei, arXiv:cond-mat/0403409), while its gaps are usually too narrow, and its spin splittings have had only one test against measurement (Sakano et al., arXiv:1205.3005)."}, "notes": ["The bands, and so the gap, were made self-consistent with spin–orbit coupling, with no atom moved.", "Coordinates of k are in the reciprocal axes of the conventional cell.", "The remaining notes are on the crystal's structure and ground state.", "In a crystal of molecules, the gap in r²SCAN+rVV10 was typically 35 to 45% narrower than by G₀W₀ in our tests."], "structure": {"cell": {"a": 5.878, "b": 8.685, "c": 13.116}, "sites": [["C", "4a", 0.0596, 0.1015, 0.0199], ["C", "4a", 0.0681, 0.9677, 0.178], ["C", "4a", 0.1396, 0.4019, 0.3438], ["C", "4a", 0.1458, 0.5362, 0.5044], ["C", "4a", 0.1954, 0.919, 0.2716], ["C", "4a", 0.2456, 0.4375, 0.4347], ["H", "4a", 0.0884, 0.9332, 0.7326], ["H", "4a", 0.1525, 0.1779, 0.97], ["H", "4a", 0.2124, 0.3216, 0.2898], ["H", "4a", 0.2246, 0.5624, 0.5768], ["O", "4a", 0.0459, 0.1076, 0.4569], ["O", "4a", 0.0502, 0.2178, 0.6051], ["O", "4a", 0.1124, 0.0092, 0.7908], ["O", "4a", 0.1211, 0.8162, 0.3247], ["O", "4a", 0.1451, 0.8627, 0.6297], ["N", "4a", 0.0381, 0.6344, 0.9594], ["N", "4a", 0.1624, 0.0699, 0.11]], "relaxed_in": "r²SCAN+rVV10", "starting_structure": "a measured one from the Crystallography Open Database"}, "values": {"r²SCAN_gap_without_the_coupling_eV": 2.31, "r²SCAN_gap_with_the_coupling_eV": 2.31, "valence_top_at": "near k = (0, 0.46, 0)", "conduction_bottom_at": "Γ", "valence_spin_splitting_meV": 1, "conduction_spin_splitting_meV": 0, "conduction_spin_splitting_coefficient_α_eV_Å": "under 0.05"}, "ground_state": {"method": "r²SCAN+rVV10", "program": "dft", "energy_above_hull_meV_per_atom": 480, "magnetic_order": "none"}, "notes_on_the_results": {"notes": ["Without the coupling, neither edge is a threefold level that lies clear of the other bands, so no split-off energy is given.", "Spins at the valence edge: the band's two branches lie within 1 meV of each other. At the zone-boundary point k = (0, 0.5, 0) the level is fourfold, or nearly, so no one linear coefficient describes it.", "Spins at the conduction edge: the band's two branches lie within 1 meV of each other. Near Γ they have no splitting that is linear in k, or one with a coefficient under 0.05 eV Å.", "The remaining notes are on the crystal's structure and ground state.", "Its volume ends 7% smaller than in the measured structure from which it began. The calculation leaves out thermal and zero-point expansion."]}, "run_times": {"this_property": ["r²SCAN single point, 2 runs (68 atoms): 22 s (16 k-points) and 32 s (60 k-points) on 16 vCPUs (Intel Xeon).", "r²SCAN single point with band energies, 2 runs (68 atoms, 16 k-points): 11 s (bands at 8 k-points) and 83 s (bands at 43 k-points) on 16 vCPUs.", "r²SCAN+SOC single point with band energies (68 atoms, 16 k-points, with a search for the band edges over many further k-points): 4.5 min on 16 vCPUs (Intel Xeon).", "Together these used 1.9 vCPU-hours."]}}